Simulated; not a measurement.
{"formula": "La2Ir4Sb3As", "space_group": "P-4m2", "property": "electric field gradients and quadrupole couplings", "method": {"name": "r²SCAN", "program": "dft", "known_error": "These runs use's own PAW data, which differ from the ground state's."}, "notes": ["The gradients are for atoms at rest. Vzz is the tensor's principal value of largest size. A coupling is the size of eQVzz/h, for the isotope's tabulated quadrupole moment Q (Stone, IAEA, INDC(NDS)-0833, 2021). A site's number counts its element's sites in the structure's order.", "Spin–orbit coupling is left out, which can move the gradients at and beside Ir and Sb. In our tests it moved some heavy elements' by next to nothing, and Bi's in Bi₂Se₃ by over half."], "caution": "Some of these results are doubtful; see the notes after them.", "structure": {"cell": {"a": 4.485, "c": 10.487}, "sites": [["La", "2g", 0, 0.5, 0.2557], ["Ir", "1a", 0, 0, 0], ["Ir", "1b", 0.5, 0.5, 0], ["Ir", "2g", 0, 0.5, 0.6147], ["Sb", "1c", 0.5, 0.5, 0.5], ["Sb", "2g", 0, 0.5, 0.8617], ["As", "1d", 0, 0, 0.5]], "relaxed_in": "r²SCAN", "starting_structure": "a calculated one from the Alexandria database"}, "values": {"sites": {"La": {"Vzz_1e21_V_per_m2": -2.02, "asymmetry": 0.89, "isotope": "139La", "quadrupole_coupling_size_MHz": 10.1, "highest_NQR_line_MHz": 1.98}, "Ir1": {"Vzz_1e21_V_per_m2": -21.3, "asymmetry": 0.0, "Vzz_axis": "along c", "isotope": "191Ir", "quadrupole_coupling_size_MHz": 421, "highest_NQR_line_MHz": 210}, "Ir2": {"Vzz_1e21_V_per_m2": -20.8, "asymmetry": 0.0, "Vzz_axis": "along c", "isotope": "191Ir", "quadrupole_coupling_size_MHz": 411, "highest_NQR_line_MHz": 205}, "Ir3": {"Vzz_1e21_V_per_m2": 9.12, "asymmetry": 0.08, "Vzz_axis": "at right angles to c", "isotope": "191Ir", "quadrupole_coupling_size_MHz": 180, "highest_NQR_line_MHz": 90.1}, "Sb1": {"Vzz_1e21_V_per_m2": -8.98, "asymmetry": 0.0, "isotope": "121Sb", "quadrupole_coupling_size_MHz": 118, "highest_NQR_line_MHz": 35.4}, "Sb2": {"Vzz_1e21_V_per_m2": -4.32, "asymmetry": 0.07, "isotope": "121Sb", "quadrupole_coupling_size_MHz": 56.7, "highest_NQR_line_MHz": 17.0}, "As": {"Vzz_1e21_V_per_m2": -5.81, "asymmetry": 0.0, "isotope": "75As", "quadrupole_coupling_size_MHz": 43.7, "highest_NQR_line_MHz": 21.8}}}, "ground_state": {"method": "r²SCAN", "program": "dft", "energy_above_hull_meV_per_atom": 42, "magnetic_order": "none"}, "notes_on_the_results": {"notes": ["By Löwdin's projections in the DFT code, Ir1's d orbitals hold 8.19 electrons, and dxy + dx²−y² − (dxz + dyz)/2 − dz² is −0.14, with z along the axis of Vzz; Ir2's d orbitals hold 8.19 electrons, and dxy + dx²−y² − (dxz + dyz)/2 − dz² is −0.15, with z along the axis of Vzz; Ir3's d orbitals hold 8.19 electrons, and dxy + dx²−y² − (dxz + dyz)/2 − dz² is +0.10, with z along the axis of Vzz. These counts move charge from anions to cations, so they compare only between sites with like neighbours, and to about 0.03 electron. A positive imbalance makes Vzz more positive, but uneven p orbitals, which aren't counted, often outweigh it.", "The gradient at Ir1, Ir2 and Ir3 is less sure than the known error says.", "At La, Sb1, Sb2 and As, a coarser mesh of k-points may change the gradient by up to a quarter, or by 0.04 × 10²¹ V/m² where it is small.", "Where the asymmetry is near 1, Vzz's sign and axis say little."]}, "run_times": {"this_property": ["r²SCAN single point with electric field gradients (10 atoms, 1,960 k-points): 2.2 min on 4 vCPUs (Intel Xeon).", "r²SCAN single point with electric field gradients on a coarser k-mesh as a check (10 atoms, 864 k-points): 1.7 min on 4 vCPUs (Intel Xeon).", "r²SCAN single point (10 atoms, 432 k-points, spin-polarised): 61 s on 16 vCPUs (AMD EPYC).", "Together these used 32 vCPU-minutes."]}}